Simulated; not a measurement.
{"formula": "AgSeO4", "space_group": "C2/c", "property": "lattice thermal conductivity", "of": {"temperature_K": 600}, "method": {"name": "the phonons' Boltzmann equation with three-phonon, four-phonon and isotope scattering but none by spins, and wave-like tunnelling between branches, on forces from r²SCAN", "program": "The DFT code, phono3py 4.13 and FourPhonon 1.3, with our own scripts for the force constants", "known_error": "In our tests near 300 K, some in PBEsol, crystals that were too anharmonic for this method or had imaginary modes came out at 0.3 to 4 times the measured value."}, "notes": ["The crystal is taken as perfectly ordered, and any mixing of its elements on one kind of site, as in a solid solution, would usually lower the conductivity, and greatly if their masses differ widely.", "The forces are those of the ferromagnetic state that was calculated, at 0 K. Heat that the spins carry is left out, and so is their scattering of phonons. That scattering would lower the lattice's part, above all where the spins are disordered. In our test at 300 K, MnF₂, MnO and MnTe, and NiO and Fe₂O₃ with a U, came out at 0.7 to 1.4 times their measured conductivities, but Cr₂O₃ at 3.4 times.", "An element's sites are numbered in the order in which the structure lists them.", "Wavevectors q are in the reciprocal axes of the conventional cell.", "The remaining notes are on the crystal's structure and ground state.", "r²SCAN can choose the wrong magnetic order, or give one to a crystal that really has none."], "caution": "Some of these results are doubtful; see the notes after them.", "structure": {"cell": {"a": 8.368, "b": 5.424, "c": 8.228, "beta": 95.35}, "sites": [["Ag", "4c", 0.25, 0.25, 0], ["Se", "4e", 0, 0.0831, 0.25], ["O", "8f", 0.0139, 0.2545, 0.0853], ["O", "8f", 0.1657, 0.0849, 0.7722]], "relaxed_in": "r²SCAN", "starting_structure": "a calculated one, made by putting other elements into a structure from the Materials Project or the Crystallography Open Database and relaxing it with the learned potential PET-OMat"}, "values": {"conductivity_W_per_m_K": null}, "ground_state": {"method": "r²SCAN", "program": "dft", "energy_above_hull_meV_per_atom": 19, "magnetic_order": "ferromagnetic"}, "notes_on_the_results": {"notes": ["The conductivity isn't settled, since at 600 K the calculated widths of its phonons are on average 9.5% of their frequencies, and we trust this perturbation theory only up to 8%. Without four-phonon scattering, whose calculated rates are unsure once they are so high, the mean width would be 4.2%. The fitted force constants give no imaginary phonon.", "The solution itself came to 1.48 W/(m K), as a mean over directions. That and the figures below may be far off, and count as no values. In our tests, crystals that were too anharmonic mostly came out at 0.4 to 0.9 times their measured conductivities, but CuI at 4 times. The force constants were fitted to the forces in 118 randomly displaced supercells, with Born charges found by perturbation theory with PBEsol+U, on the crystal as relaxed in that, with a U of 5 eV on Ag.", "By direction, the solution came to 1.97 W/(m K) along a, 0.68 along b and 1.87 along c, and its principal values are 0.68, 1.56 and 2.22. The lowest lies along b.", "The heat capacity is 2.44 MJ/(m³ K). In displacements as large as classical thermal motion's, the cubic forces are 24% of the harmonic ones. The strongest bonds set that figure, which says little of a loosely held atom. Over all the modes, most of which carry little heat, the phonons' widths are on average 9.5% of their frequencies, and would be 4.2% without four-phonon scattering. Four-phonon collisions make 36% of the scattering of those that carry the heat.", "Half of the heat is carried by phonons below 39 cm⁻¹, and nine tenths below 173, in a spectrum that reaches 871 and whose widest gap runs from 499 to 787. Half is carried by free paths of over 8.4 nm, in modes that hold 1.1% of the heat capacity. Half is carried by phonons that are faster than 2.0 km/s, and half by those that live longer than 4.0 ps. These medians follow whichever modes still carry the heat, so more scattering can raise them. Those figures are of the mean over directions. In the worst one, half of the heat is carried by modes that hold 0.47% of the heat capacity, and the carriers' velocities have a median component that way of 1.0 km/s, and their lifetimes a median of 4.2 ps. In the best, those are 0.61%, 2.0 km/s and 4.0 ps.", "By frequency, in steps of 25 cm⁻¹ from zero, the shares of the heat are 26, 36, 12, 8, 3, 2, 3, 3, 2 and 1%, with 4% above 250. By branch, counted from the lowest at each wavevector, the first 6 carry 17, 27, 25, 4, 6 and 4%, and the other 30 together 18%.", "These are the 8 modes with the largest shares of the heat on this mesh of 630 wavevectors, each with its number of equivalent wavevectors, its frequency, speed and lifetime, and their joint share: branch 3 at q = (0, 0, 1/7), ×2, 21 cm⁻¹, 3.5 km/s, 29 ps, 3.5%; branch 3 at q = (1/5, 0, 0), ×2, 30 cm⁻¹, 4.2 km/s, 12 ps, 3.2%; branch 2 at q = (1/5, 0, 0), ×2, 21 cm⁻¹, 2.8 km/s, 19 ps, 2.2%; branch 3 at q = (0, 1/9, 1/7), ×4, 26 cm⁻¹, 2.9 km/s, 12 ps, 1.9%; branch 3 at q = (1/5, 1/9, 0), ×4, 33 cm⁻¹, 3.3 km/s, 7.6 ps, 1.9%; branch 2 at q = (0, 1/9, 1/7), ×4, 20 cm⁻¹, 2.7 km/s, 12 ps, 1.7%; branch 2 at q = (0, 0, 1/7), ×2, 15 cm⁻¹, 2.5 km/s, 28 ps, 1.7%; branch 2 at q = (1/5, 0, 1/7), ×2, 23 cm⁻¹, 2.9 km/s, 18 ps, 1.6%. The modes nearest Γ also stand for the longer waves that the mesh misses, so their shares, and those of the lowest frequencies, depend on the mesh. The four-phonon rates are sampled at random, so the lifetime and share of a mode that is scattered mostly that way can be far off.", "It would be 52% higher without four-phonon scattering, the same with one isotope of each element, and the same by relaxation times, which treat every collision as resisting the flow. Tunnelling between modes gives 29% of it, or 0.43 W/(m K), which is left out of the shares of the heat above. Our own correction for the longest sound waves, which phono3py's mesh samples poorly, gives 9% of the conductivity. In grains of 100 nm, whose walls scatter every phonon, it is 1.32 W/(m K), or 89% as much. That includes 0.43 W/(m K) of tunnelling, which was calculated again with the walls' scattering added to the modes' widths. Of the heat in those grains, tunnelling aside, half is carried below 44 cm⁻¹ and nine tenths below 185, and the lowest three branches carry 63%. With tunnelling, the conductivity within such a grain is 1.75 W/(m K) along a, 0.62 along b and 1.65 along c. Tunnelling isn't calculated again for the mean values without four-phonon scattering and with one isotope of each element, but is held at 0.43 W/(m K).", "By the fitted force constants, the lowest optical mode at Γ is 66 cm⁻¹, moving the atoms mostly along b, with 89% of its kinetic energy on Ag; and the lowest mode of the waves that double the cell, at the zone-boundary point q = (1, 0, 0), is 22 cm⁻¹, with 70% of its kinetic energy on Ag and 29% on O (19% on O2). Under 40 cm⁻¹ the fit can be off by tens of cm⁻¹, and can hide a weak instability. A mode can be low because its atoms are heavy, so these shares needn't show which atom is held most loosely.", "At 600 K its phonons are strongly damped. Heat then also shifts their frequencies, which is left out, and can change the value by a third or more.", "A separate calculation of its harmonic spectrum, by frozen waves, found no imaginary mode at its own wavevectors.", "The remaining notes are on the crystal's structure and ground state.", "The crystal's relaxation moved far from the starting structure.", "Without a U, the gap in r²SCAN of a compound with moments on an open d shell can be several times too narrow."]}, "run_times": {"this_property": ["Drawing of randomly displaced supercells: 1 s on 4 vCPUs (Intel Xeon).", "r²SCAN single point, 122 runs (spin-polarised): from 10 s (48 atoms, 2×2×2 k-mesh) to 48 s (60 atoms, 18 k-points) on 16 vCPUs, summing to 42 min.", "PBEsol+U single point, 4 runs (12 atoms, spin-polarised): from 7 s (30 k-points, light settings) to 10 s (50 k-points) on 4 vCPUs (AMD EPYC), summing to 33 s.", "PBEsol+U single point, 2 runs (12 atoms, spin-polarised): 12 s (243 k-points) and 13 s (240 k-points) on 16 vCPUs (AMD EPYC).", "PBEsol+U search for the lowest filling of the orbitals, 2 runs (12 atoms, spin-polarised, light settings): 5 s (16 k-points) and 31 s (18 k-points) on 4 vCPUs (AMD EPYC).", "PBEsol+U relaxation (12 atoms, 108 k-points, spin-polarised, 7 steps): 18 s on 16 vCPUs (AMD EPYC).", "PBEsol+U single point with band energies, 3 runs (12 atoms, 243 k-points, spin-polarised): from 13 s (bands at 26 k-points) to 21 s (bands at 221 k-points) on 16 vCPUs, summing to 50 s.", "PBEsol+U DFPT permittivity and Born charges with their ground state (12 atoms, 128 k-points, further k-points of its own for the field's response, spin-polarised): 38 s on 16 vCPUs (AMD EPYC).", "phono3py and FourPhonon, phonon Boltzmann transport with three-phonon scattering and randomly sampled four-phonon processes, after a fit of force constants to given forces (12 atoms, 630 three-phonon q-points): 5.7 min on 16 vCPUs (AMD EPYC).", "Together these used 13 vCPU-hours."]}}